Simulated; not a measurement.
{"formula": "Ti2RuAl3", "space_group": "P6_3/mmc", "property": "magnetic ordering temperature, exchange couplings and magnons", "method": {"name": "r²SCAN linear response, with a classical Monte Carlo", "program": "The DFT code and UppASD 6.0.2"}, "notes": ["The spins are turned slightly, with all the electrons free to relax, and the energy is mapped on E = −Σ J e·e over pairs of unit vectors, so a positive J favours parallel spins.", "The Curie–Weiss temperature is much rougher than an ordering temperature, and can have the wrong sign where couplings compete.", "A coupling's neighbours are the number of such pairs that an atom of its first site has, on average."], "caution": "Some of these results are doubtful; see the notes after them.", "structure": {"cell": {"a": 5.111, "c": 8.18}, "sites": [["Ti", "4f", "1/3", "2/3", 0.0561], ["Ru", "2a", 0, 0, 0], ["Al", "6h", 0.8323, 0.6646, 0.25]], "relaxed_in": "r²SCAN", "starting_structure": "a calculated one from the Alexandria database"}, "values": {"curie_temperature_K": 31, "mean_field_temperature_K": 54, "curie_weiss_temperature_K": 54, "model_keeps_the_order": true, "magnon_bandwidth_meV": 190, "mean_spins_with_what_they_induce_μB": {"Ti": 0.32}, "chief_couplings": [{"pair": "Ti–Ti", "distance_Å": 3.09, "neighbours": 3, "J_meV": 3.07}, {"pair": "Ti–Ti", "distance_Å": 3.17, "neighbours": 1, "J_meV": -4.26}, {"pair": "Ti–Ti", "distance_Å": 5.01, "neighbours": 1, "J_meV": 2.5}, {"pair": "Ti–Ti", "distance_Å": 5.04, "neighbours": 6, "J_meV": 0.91}, {"pair": "Ti–Ti", "distance_Å": 5.97, "neighbours": 3, "J_meV": -0.24}, {"pair": "Ti–Ti", "distance_Å": 6.02, "neighbours": 6, "J_meV": 0.12}, {"pair": "Ti–Ti", "distance_Å": 7.18, "neighbours": 6, "J_meV": 0.28}]}, "ground_state": {"method": "r²SCAN", "program": "dft", "energy_above_hull_meV_per_atom": 64, "magnetic_order": "ferromagnetic"}, "notes_on_the_results": {"notes": ["In this calculation it is a metal.", "All of one atom's couplings add up to: Ti +14.0 meV. The model fades them out between 12 and 24 Å, and each sum is of the faded ones, though the chief couplings are given whole.", "In the model this order is stable against every small turn, so no spiral, canting or other order lies lower. But the DFT code, with all the couplings that its k-mesh gives and none faded out, warned that the order is unstable. So it is doubtful that the order holds, though the model keeps it.", "Moments this small change their size as they turn, which the model leaves out, so the temperatures may be wrong by a factor of two or more. Couplings that oppose this order cancel 40% of those that favour it. The Monte Carlo's figure is sensitive to errors in that share.", "The magnons are from linear spin-wave theory without anisotropy, and the stiffness D of ħω = Dq² is 46 meV Å², the geometric mean of three principal values that run from 29 to 110. That is an exchange stiffness A of 0.13 pJ/m. But the long waves depend too much on distant couplings for that to be given as a value. The higher magnons would be broadened by the electrons' spin flips. The model holds these small moments at a fixed size, so its magnons may be far off.", "The response is on a k-mesh of 600 points, with a smearing of 0.1 eV.", "A metal's distant couplings converge slowly. In our test on 142 metals of up to 16 atoms, by the force theorem, a k-mesh 1.5 times as fine, with the couplings faded out by 36 Å, changed the mean-field temperature by a median 1%. It changed those stiffnesses and magnon speeds that we would give as values by a median 3%, and one in ten by over 14%, and it reversed the order's stability against small turns in 9 of the metals.", "The remaining notes are on the crystal's structure and ground state.", "DFT often gives a metal weak moments that the real one lacks, so this one's may not be real."]}, "run_times": {"this_property": ["r²SCAN single point (12 atoms, 108 k-points, spin-polarised, light settings): 5 s on 4 vCPUs (AMD EPYC).", "r²SCAN single point with exchange couplings (12 atoms, 600 k-points, spin-polarised): 14 min on 8 vCPUs (Intel Xeon).", "UppASD, classical Heisenberg Monte Carlo temperature scan with the model's ground state and spin waves (4 spins and 2,510 couplings per cell, supercells of some thousands of spins): 7.6 min on 2 vCPUs (AMD EPYC).", "Together these used 2.1 vCPU-hours."]}}